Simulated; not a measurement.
{"formula": "Ba2Sr3In2", "space_group": "C2/m", "property": "magnetic ground state among collinear orders", "method": {"name": "r²SCAN", "program": "dft", "known_error": "On metals with no moment on V to Ni or in an f shell in our tests, it told rightly whether a magnet has a net moment or is an antiferromagnet in 4 of 7, gave moments to 7 of 18 that have no magnetic order, and made weak magnets' moments several times too large. Its competing phases and elements may have used any of our builds. Put on one zero, their energies agreed within 0.13 meV per atom in nine of ten, but about one magnetic run in fifty ended in another state."}, "notes": ["The moments are spins alone, and a site's is that within a sphere whose radius is about 0.4 of its atom's shortest bond.", "A label such as Sr1 counts that element's sites, in the structure's order.", "The polarisation is averaged over about 0.1 eV."], "caution": "Some of these results are doubtful; see the notes after them.", "structure": {"cell": {"a": 11.877, "b": 5.665, "c": 9.868, "beta": 109.3}, "sites": [["Ba", "4i", 0.3693, 0, 0.1942], ["Sr", "2a", 0, 0, 0], ["Sr", "4i", 0.1363, 0, 0.4229], ["In", "4i", 0.3183, 0, 0.7858]], "relaxed_in": "r²SCAN", "starting_structure": "a calculated one from the Alexandria database"}, "values": {"magnetic_order": "ferrimagnetic", "kind_of_order_is_decided_in_this_method": true, "net_moment_μB_per_formula_unit": 0.04, "magnetisation_T": 0.002, "site_moments_μB": {"Sr1": 0.03, "In": -0.11}, "spin_polarisation_at_fermi_level_percent": 80, "list_of_orders": [{"order": "weak moments", "energy_meV_per_magnetic_atom": 0}, {"order": "no moments", "energy_meV_per_magnetic_atom": 16.2}]}, "ground_state": {"method": "r²SCAN", "program": "dft", "energy_above_hull_meV_per_atom": 48}, "notes_on_the_results": {"notes": ["By their coarse meshes of k-points, the list's energies can be several meV off.", "The sites' moments are largely cancelled by an opposed spin that is spread over the other atoms and between them. DFT often gives a metal weak moments that the real one lacks, so this one's may not be real.", "This is the lowest state found from two collinear starts. The list's distances and energies, per In, are from rougher runs with fewer k-points, on the structure relaxed from parallel spins. With the two compared states relaxed and with the full k-points, the best other state whose large spins aren't parallel, which has no moments, lies 12.1 meV per In higher."]}}